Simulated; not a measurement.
{"formula": "Rb2PtP2", "space_group": "Cmcm", "property": "orbital make-up of the electronic states", "method": {"name": "r²SCAN+rVV10, with Löwdin's projections of the states", "program": "our DFT code", "known_error": "In our tests on 61 crystals, our DFT code and VASP agreed within 0.05 eV on a centre and 1 point on a share nine times in ten, but another choice of orbitals often changes a share by 10 to 60% of itself, and typically moves a centre by 0.1 eV, or by 0.3 for an early metal's d and 0.7 for a metal's p."}, "notes": ["Our DFT code projects the states on free atoms' orbitals, made orthogonal by Löwdin's method, and our own script averages over energy, so counts and shares are approximate.", "A shell's centre is the mean energy of the middle 80% of its filled states, over all its element's atoms, and its marks are the means around their 10% and 90% points. Its count includes its share of the bonds, so a formally empty shell has one too.", "Energies are from the valence-band top, and states are counted down to −12 eV, or −17 for Rb 4p and P 3p. A shell may have gaps between its marks, so its centre is a mean and needn't be a level. Weight in a distant band can pull a mark far out, and the centre too.", "The shares of the highest filled and the lowest empty state are means over any states that are degenerate with them. Those within 0.3 eV can differ, since a flatter band nearby can outweigh that state.", "The rest of the states lies in shells that aren't named, such as most elements' outer s, or in no orbital, as between the atoms. Most metals' empty p shells aren't projected on, so their neighbours' counts and shares take in part of that weight.", "These states are calculated without spin–orbit coupling, which would split Pt 5d and Rb 4p."], "caution": "The crystal's structure or ground state is in some doubt; see the notes after the results.", "values": {"filled_shells": {"Rb 4p": {"electrons_per_atom": 6.0, "centre_eV": -12.56, "lower_mark_eV": -12.9, "upper_mark_eV": -12.3}, "Pt 5d": {"electrons_per_atom": 9.0, "centre_eV": -3.14, "lower_mark_eV": -5.6, "upper_mark_eV": -1.2}, "P 3p": {"electrons_per_atom": 3.9, "centre_eV": -3.41, "lower_mark_eV": -7.5, "upper_mark_eV": -1.0}}, "shares_within_0.3_eV_of_the_valence_band_top_percent": {"Pt 5d": 72, "P 3p": 17, "the rest": 11}, "shares_within_0.3_eV_of_the_conduction_band_bottom_percent": {"P 3p": 65, "Pt 5d": 8, "the rest": 27}, "shares_of_the_highest_filled_state_percent": {"Pt 5d": 75, "P 3p": 18, "the rest": 8}, "shares_of_the_lowest_empty_state_percent": {"P 3p": 65, "Pt 5d": 8, "the rest": 27}}, "structure": {"cell": {"a": 6.459, "b": 14.325, "c": 6.082}, "sites": [["Rb", "4c", 0, 0.2105, 0.25], ["Rb", "4c", 0, 0.5814, 0.25], ["Pt", "4a", 0, 0, 0], ["P", "8g", 0.169, 0.8948, 0.25]], "relaxed_in": "r²SCAN+rVV10", "starting_structure": "a calculated one from the Materials Project"}, "ground_state": {"method": "r²SCAN+rVV10", "program": "our DFT code", "energy_above_hull_meV_per_atom": 0, "magnetic_order": "none"}, "notes_on_the_results": {"notes": ["The highest energy at which Rb 4p holds most of the states is −12.13 eV, and the next band begins 2.60 eV above that.", "The remaining notes are on the crystal's structure and ground state.", "At its size, the gap in r²SCAN+rVV10 is typically 20 to 40% too narrow, by our tests, and can be under half the real one."]}, "run_times": {"this_property": ["Our DFT code, r²SCAN+rVV10 single point with density of states (10 atoms, 5×5×5 k-mesh, 900-point k-mesh for the density of states): 38 s on 16 vCPUs (Intel Xeon)."]}}